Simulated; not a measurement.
{"formula": "YSn3", "space_group": "Pm-3m", "property": "electric field gradients and quadrupole couplings", "method": {"name": "r²SCAN", "program": "dft", "known_error": "In our tests on 74 crystals, 83 quadrupole couplings of various elements lay typically 10% from the measured ones, and within 25% four times in five, though small ones can be far off."}, "notes": ["The gradients are for atoms at rest. Vzz is the tensor's principal value of largest size.", "Spin–orbit coupling is left out, which can move the gradients at and beside Sn. In our tests it moved some heavy elements' by next to nothing, and Bi's in Bi₂Se₃ by over half.", "The remaining notes are on the crystal's structure and ground state.", "The measured crystal that matches it was made under high pressure, and may be only metastable at normal pressure.", "A real form can lie above another if it is made at high pressure or temperature. DFT can also misrank two forms, as r²SCAN puts rutile above anatase, and hcp Co above bcc.", "r²SCAN puts grey tin, the reference for Sn, about 0.1 eV per atom too far below white tin, the metal (against the real difference in Mehl et al., arXiv:2010.07168). So a metal's formation energy can be about 0.1 eV too high for each Sn atom, as our fit to measured intermetallics also finds, with a wide scatter. That changes its energy above the hull only where elemental Sn is a competing phase."], "caution": "The crystal's structure or ground state is in some doubt; see the notes after the results.", "structure": {"cell": {"a": 4.696}, "sites": [["Y", "1a", 0, 0, 0], ["Sn", "3c", 0, 0.5, 0.5]], "relaxed_in": "r²SCAN", "starting_structure": "a measured one from the Crystallography Open Database"}, "values": {"sites": {"Y": {"Vzz_1e21_V_per_m2": 0.0}, "Sn": {"Vzz_1e21_V_per_m2": 15.8, "asymmetry": 0.0, "Vzz_axis": "along ⟨100⟩"}}}, "ground_state": {"method": "r²SCAN", "program": "dft", "energy_above_hull_meV_per_atom": 82, "magnetic_order": "none"}, "notes_on_the_results": {"notes": ["Among the atoms of Sn, Vzz lies along 3 different directions.", "By Löwdin's projections, Sn's p orbital along the axis of Vzz holds 0.72 electrons, and the two across it 0.92 each on average. These counts move charge from anions to cations, so they compare only between sites with like neighbours, and to about 0.03 electron. In our tests such counts followed large changes of a gradient, but not always those of about 10%.", "The remaining notes are on the crystal's structure and ground state.", "Another structure of this formula, one built by analogy with a form of YGe₃, in space group Cmcm, lies 77 meV per atom below the crystal."]}, "run_times": {"this_property": ["r²SCAN single point with electric field gradients, 2 runs (4 atoms): 10 s (4,000 k-points) and 14 s (9,826 k-points) on 4 vCPUs (AMD EPYC).", "r²SCAN single point (4 atoms, 2,048 k-points): 9 s on 4 vCPUs (AMD EPYC).", "Together these used 2.2 vCPU-minutes."]}}